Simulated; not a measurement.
{"formula": "LiCmP4O12", "space_group": "C2/c", "property": "electric field gradients and quadrupole couplings", "method": {"name": "r²SCAN", "program": "dft", "known_error": "In our tests on 74 crystals, none a known magnet or with a U, 83 quadrupole couplings lay typically 10% from the measured ones, but small ones can be far off, and in four salts with nearly degenerate d orbitals Fe's Mössbauer splittings were mostly 1.6 to 3 times too large."}, "notes": ["The gradients are for atoms at rest. Vzz is the tensor's principal value of largest size. A coupling is the size of eQVzz/h, for the isotope's tabulated quadrupole moment Q (Stone, IAEA, INDC(NDS)-0833, 2021). A site's number counts its element's sites in the structure's order.", "Spin–orbit coupling is left out, which can move the gradients at and beside Cm. In our tests it moved some heavy elements' by next to nothing, and Bi's in Bi₂Se₃ by over half.", "The gradients are those of the magnetic state, whose order, uneven filling of the orbitals or slight distortion can give a site a gradient or an asymmetry that the structure's symmetry forbids. Where it makes a site's atoms differ, the largest is given. An NQR line leaves out the hyperfine field of that order, which would split it.", "The remaining notes are on the crystal's structure and ground state.", "Rough estimates, from structures that learned potentials relaxed, put some other structures of this formula higher, and DFT didn't calculate them.", "Nearly all the compounds of Cm from which the hull is built are copies of like elements' compounds, so a missing competing phase is likelier than usual.", "The gap in r²SCAN is typically 20 to 30% too narrow, by our tests.", "With spin–orbit coupling a gap in r²SCAN is usually too narrow, so it needn't be nearer the real one than the gap without.", "r²SCAN can choose the wrong magnetic order, or give one to a crystal that really has none."], "caution": "The crystal's structure or ground state is in some doubt; see the notes after the results.", "structure": {"cell": {"a": 16.47, "b": 7.062, "c": 9.761, "beta": 126.41}, "sites": [["Li", "4e", 0, 0.2029, 0.25], ["Cm", "4e", 0, 0.7006, 0.25], ["P", "8f", 0.1384, 0.0567, 0.6132], ["P", "8f", 0.1482, 0.3436, 0.1994], ["O", "8f", 0.0653, 0.0063, 0.4285], ["O", "8f", 0.073, 0.4044, 0.2291], ["O", "8f", 0.1147, 0.2199, 0.6803], ["O", "8f", 0.1303, 0.3863, 0.0345], ["O", "8f", 0.1593, 0.1194, 0.2319], ["O", "8f", 0.2442, 0.0849, 0.6433]], "relaxed_in": "r²SCAN", "starting_structure": "a guess, made by putting other elements into another crystal's structure, with its cell estimated from like compounds, by learned potentials and a fit to DFT's volumes"}, "values": {"sites": {"Li": {"Vzz_1e21_V_per_m2": -0.134, "asymmetry": 0.32, "Vzz_axis": "along b", "isotope": "7Li", "quadrupole_coupling_size_MHz": 0.13, "highest_NQR_line_MHz": 0.066}, "Cm": {"Vzz_1e21_V_per_m2": null}, "P1": {"Vzz_1e21_V_per_m2": -6.85, "asymmetry": 0.64}, "P2": {"Vzz_1e21_V_per_m2": -7.12, "asymmetry": 0.61}, "O1": {"Vzz_1e21_V_per_m2": 8.76, "asymmetry": 0.28, "isotope": "17O", "quadrupole_coupling_size_MHz": 5.42, "highest_NQR_line_MHz": 1.6}, "O2": {"Vzz_1e21_V_per_m2": 8.67, "asymmetry": 0.17, "isotope": "17O", "quadrupole_coupling_size_MHz": 5.37, "highest_NQR_line_MHz": 1.6}, "O3": {"Vzz_1e21_V_per_m2": 8.62, "asymmetry": 0.08, "isotope": "17O", "quadrupole_coupling_size_MHz": 5.33, "highest_NQR_line_MHz": 1.6}, "O4": {"Vzz_1e21_V_per_m2": 8.17, "asymmetry": 0.24, "isotope": "17O", "quadrupole_coupling_size_MHz": 5.06, "highest_NQR_line_MHz": 1.5}, "O5": {"Vzz_1e21_V_per_m2": 13.4, "asymmetry": 0.33, "isotope": "17O", "quadrupole_coupling_size_MHz": 8.27, "highest_NQR_line_MHz": 2.43}, "O6": {"Vzz_1e21_V_per_m2": 13.6, "asymmetry": 0.34, "isotope": "17O", "quadrupole_coupling_size_MHz": 8.44, "highest_NQR_line_MHz": 2.48}}}, "ground_state": {"method": "r²SCAN", "program": "dft", "energy_above_hull_meV_per_atom": 0, "magnetic_order": "ferromagnetic", "kind_of_order_is_decided_in_this_method": false}, "notes_on_the_results": {"notes": ["In 10²¹ V/m², Vzz comes out as −12.7 (asymmetry 0.61) at Cm. That isn't given as a value, since the f shell may be partly filled, and this calculation can't be relied on for which of its orbitals are filled.", "The remaining notes are on the crystal's structure and ground state.", "The magnetic order is undecided, since the lowest states are too close to rank with confidence.", "The gap depends on the order: in r²SCAN and on the same k-points, another state, with opposed spins and no net moment, has a gap that is 0.05 eV wider."]}, "run_times": {"this_property": ["r²SCAN single point with electric field gradients (36 atoms, 96 k-points, spin-polarised): 70 s on 16 vCPUs (Intel Xeon)."]}}